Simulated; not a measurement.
{"material": "Im-3m Ta(100) on I4/mcm Ir₃Si(001)", "family": "joints between two conductors", "design": {"substrate": "Ir3Si", "film": "Ta", "fit": 1}, "method": "One abrupt interface between two stoichiometric slabs in vacuum, at 0 K, with the film strained to the substrate. Indices are on the axes of each space group's standard setting. Each crystal was relaxed beforehand in r²SCAN+rVV10 in VASP. The learned potential PET-MAD ranked its faces and endings, and with D3 chose the arrangement, and but for magnetic metals and some other magnets set the film's thinning and inner displacements and each slab's far face, which DFT holds as they are. r²SCAN+rVV10 in our DFT code (PAW, 480 eV, dipole correction) relaxed up to 6 Å on each side of the interface, and the same atoms of each slab alone, for up to three pairs of endings. The values are those of the pair with the highest work of separation less the cost of its two cuts, which is the potential's less what the bare slabs gain in DFT.", "check_against_measurements": {"summary": "The works were compared with published values for 30 pairs. The 6 pairs of solid elements, whose values rest on estimated surface energies, were 0.27 J/m² off (root mean square), but the 24 of a metal on a carbide, nitride or boride, mostly measured as liquid drops and then raised by 28% (the median by which the solid metals' calculated surface energies exceed their liquids' measured surface tensions), were 1.3 J/m² too high on average, and their differences hardly beat predicting none (1.15 against 1.26 J/m²). The work functions of 41 faces, nearly all of elements, were 0.31 eV off, and 0.11 eV too low on average. Works between other compounds, and the distance, are unchecked. About a fifth of the library was added after this comparison: most of its magnets, ordered alloys and semimetals, every crystal of over 24 atoms, and those with Pr, Nd or a noble gas.", "properties": {"work of separation": {"bar": "missed, with an error in a change of 1.18 J/m², against a bar of 0.45 and 1.44 for predicting no change", "least_change_taken_as_resolved": "1.45 J/m²"}, "contact potential": {"bar": "missed, with an error in a change of 0.41 eV, against a bar of 0.30 and 0.82 for predicting no change", "least_change_taken_as_resolved": "0.45 eV"}}}, "warnings": ["Nothing tests how far the two crystals would react in time, or whether this interface could be grown. Other faces, endings or oxygen contents can give very different values."], "substrate": {"formula": "Ir3Si", "space_group": "I4/mcm", "lattice_lengths_A": [5.228, 5.228, 7.962], "face": "(001)", "cells_in_the_ending": 1, "outer_planes_before_relaxing": "Ir₄, Ir₂Si₂ at 2.0 Å", "on_the_relaxed_bare_face": "each element's outermost atom lies at a depth of 0.0 Å for Ir and 1.9 Å for Si", "bare_work_function_eV": 5.35}, "film": {"formula": "Ta", "space_group": "Im-3m", "lattice_lengths_A": [3.294, 3.294, 3.294], "face": "(100)", "cells_in_the_ending": 1, "outer_planes_before_relaxing": "Ta, Ta at 1.6 Å", "note": "The lattice lengths are the unstrained crystal's, and the bare levels the strained film's.", "bare_work_function_eV": 3.91}, "fit": "5 cells of Ta(100) on 2 of Ir₃Si(001), with [012] along [110], in 54.7 Å² and 83 atoms; the film is strained by +0.4% and +0.4% in the plane and −0.4% along its normal", "values": {"work_of_separation_J_per_m2": 5.91, "shortest_distance_across_A": 2.59, "contact_potential_eV": -1.44}, "standard_errors": {}, "definitions": {"work_of_separation_J_per_m2": "The energy to part the interface into two relaxed slabs, with the film still strained.", "shortest_distance_across_A": "The shortest distance between an atom of the substrate and one of the film.", "contact_potential_eV": "The film's work function less the substrate's, on the bare faces that join."}, "search": ["the learned potential PET-MAD, with D3's dispersion, relaxed 32 placings of 2 pairs of endings, and has a work of separation of 5.98 J/m² for this one", "Ir₃Si ends, before relaxing and in one cell of its face, in Ir₄, Ir₂Si₂ at 2.0 Å"], "other_endings": ["in the same DFT with Ir₃Si ending in Ir₂Si₂, Ir₄ at 2.0 Å, which ranks 0.83 J/m² behind: contact potential −1.07 eV and work of separation 5.05 J/m², with a bare work function of 4.98 eV for Ir₃Si and Ta–Ir nearest across (its joined cell's furthest atom, of Ir, moved 1.32 Å; less sure, for a rearranged joined cell)"], "bonding": "shortest distance across 2.59 Å (Ta–Ir, the film's atom first); contacts within 1.17 times their covalent radii and 0.7 Å of both atoms' shortest: Ta–Ir 29.3 per nm² at 2.59–2.79 Å", "structure": {"cell_A": [[5.228, 5.228, 0.0], [-5.228, 5.228, 0.0], [0.0, 0.0, 35.84]], "symbols": "Ir Ir Si Si Ir Ir Ir Ir Ir Ir Si Si Ir Ir Ir Ir Ir Ir Si Si Ir Ir Ir Ir Ir Ir Si Si Ir Ir Ir Ir Ir Ir Si Si Ir Ir Ir Ir Ir Ir Si Si Ir Ir Ir Ir Ta Ta Ta Ta Ta Ta Ta Ta Ta Ta Ta Ta Ta Ta Ta Ta Ta Ta Ta Ta Ta Ta Ta Ta Ta Ta Ta Ta Ta Ta Ta Ta Ta Ta Ta", "substrate_atoms": 48, "positions_from_the_learned_potential_A": [[-2.61, 7.84, 7.06], [-0.0, 10.45, 7.06], [-2.61, 5.23, 7.02], [0.0, 2.61, 7.02], [-0.98, 6.86, 9.03], [0.98, 3.59, 9.04], [3.59, 4.24, 9.04], [-3.59, 6.21, 9.03], [-5.22, 5.23, 11.01], [-2.61, 7.84, 11.01], [-0.0, 2.61, 11.01], [-2.62, 5.23, 11.01], [1.64, 4.25, 13.0], [-1.64, 6.21, 12.99], [0.98, 1.64, 12.99], [-0.98, 8.81, 13.0], [-2.61, 7.84, 15.0], [5.22, 5.23, 14.98], [-2.56, 5.18, 14.96], [-0.04, 2.56, 14.95], [-0.96, 6.92, 16.99], [0.95, 3.54, 16.98], [3.54, 4.27, 16.98], [-3.54, 6.18, 16.98], [-2.61, 2.61, 7.06], [-0.0, 5.22, 7.06], [2.62, 5.23, 7.02], [0.0, 7.84, 7.02], [-0.98, 1.63, 9.03], [0.98, 8.82, 9.04], [-1.63, 4.24, 9.04], [1.63, 6.21, 9.03], [0.0, 5.23, 11.01], [2.61, 7.84, 11.01], [-0.0, 7.84, 11.01], [2.61, 5.23, 11.01], [-3.59, 4.25, 12.99], [3.59, 6.2, 12.99], [0.98, 6.86, 12.99], [-0.97, 3.59, 12.99], [-2.61, 2.62, 14.97], [-0.0, 5.23, 14.98], [2.57, 5.27, 14.95], [0.05, 7.88, 14.95], [-0.97, 1.61, 17.0], [0.96, 8.84, 17.0], [-1.61, 4.26, 17.0], [1.61, 6.2, 17.0], [0.51, 1.57, 28.82], [-3.67, 4.71, 27.39], [0.51, 1.57, 25.73], [-3.67, 4.71, 24.06], [0.48, 1.6, 22.45], [-3.76, 4.69, 20.81], [0.55, 1.86, 19.11], [-1.58, 5.75, 28.82], [-0.53, 3.66, 27.39], [-1.58, 5.75, 25.73], [-0.53, 3.66, 24.06], [-1.6, 5.72, 22.45], [-0.54, 3.76, 20.8], [-1.87, 5.79, 19.12], [-0.54, 8.89, 28.82], [0.51, 6.8, 27.39], [-0.53, 8.89, 25.73], [0.52, 6.8, 24.06], [-0.5, 8.86, 22.45], [0.53, 6.7, 20.81], [-0.56, 8.6, 19.12], [2.6, 7.84, 28.82], [3.65, 5.75, 27.39], [2.61, 7.84, 25.73], [3.65, 5.75, 24.06], [2.61, 7.85, 22.44], [3.75, 5.76, 20.81], [2.6, 7.84, 18.99], [1.56, 4.71, 28.82], [2.6, 2.61, 27.39], [1.56, 4.71, 25.73], [2.61, 2.62, 24.06], [1.59, 4.74, 22.45], [2.61, 2.61, 20.9], [1.86, 4.67, 19.12]], "relaxed_positions_A": [[-2.61, 7.84, 7.06], [-0.0, 10.45, 7.06], [-2.61, 5.23, 7.02], [0.0, 2.61, 7.02], [-0.98, 6.86, 9.03], [0.98, 3.59, 9.04], [3.59, 4.24, 9.04], [-3.59, 6.21, 9.03], [-5.22, 5.23, 11.01], [-2.61, 7.84, 11.01], [-0.0, 2.61, 11.01], [-2.62, 5.23, 11.01], [1.65, 4.26, 12.99], [-1.65, 6.19, 12.99], [0.97, 1.65, 12.99], [-0.97, 8.8, 12.99], [-2.61, 7.84, 15.01], [5.23, 5.23, 14.99], [-2.56, 5.17, 14.97], [-0.06, 2.56, 14.96], [-0.96, 6.92, 16.98], [0.96, 3.53, 16.98], [3.53, 4.27, 16.98], [-3.53, 6.19, 16.98], [-2.61, 2.61, 7.06], [-0.0, 5.22, 7.06], [2.62, 5.23, 7.02], [0.0, 7.84, 7.02], [-0.98, 1.63, 9.03], [0.98, 8.82, 9.04], [-1.63, 4.24, 9.04], [1.63, 6.21, 9.03], [0.0, 5.23, 11.01], [2.61, 7.84, 11.01], [-0.0, 7.84, 11.01], [2.61, 5.23, 11.01], [-3.58, 4.26, 12.99], [3.59, 6.19, 12.99], [0.97, 6.87, 12.99], [-0.97, 3.58, 12.99], [-2.61, 2.61, 14.99], [-0.0, 5.23, 14.99], [2.57, 5.28, 14.96], [0.06, 7.89, 14.96], [-0.97, 1.6, 17.03], [0.97, 8.85, 17.03], [-1.6, 4.26, 17.04], [1.6, 6.19, 17.03], [0.51, 1.57, 28.87], [-3.67, 4.7, 27.44], [0.52, 1.57, 25.77], [-3.66, 4.71, 24.1], [0.48, 1.59, 22.46], [-3.75, 4.68, 20.81], [0.56, 1.85, 19.14], [-1.58, 5.75, 28.87], [-0.53, 3.66, 27.44], [-1.58, 5.75, 25.77], [-0.53, 3.66, 24.1], [-1.59, 5.72, 22.46], [-0.55, 3.75, 20.81], [-1.85, 5.79, 19.14], [-0.53, 8.89, 28.87], [0.51, 6.79, 27.44], [-0.53, 8.89, 25.77], [0.52, 6.8, 24.1], [-0.49, 8.87, 22.46], [0.55, 6.71, 20.81], [-0.56, 8.61, 19.14], [2.6, 7.84, 28.87], [3.65, 5.75, 27.44], [2.61, 7.84, 25.77], [3.65, 5.75, 24.1], [2.61, 7.84, 22.45], [3.75, 5.78, 20.81], [2.61, 7.84, 19.04], [1.56, 4.7, 28.87], [2.6, 2.61, 27.44], [1.56, 4.7, 25.77], [2.61, 2.62, 24.1], [1.58, 4.74, 22.46], [2.61, 2.62, 20.92], [1.84, 4.67, 19.14]], "largest_force_eV_per_A": 0.036}, "run_times": ["structure search with the learned potential PET-MAD and D3 (83 atoms): 228 s on 16 vCPUs (AMD EPYC).", "r²SCAN+rVV10 relaxation of a slab in our DFT code, 5 runs (35 to 83 atoms): 36 to 356 s each on 16 vCPUs (AMD EPYC, Intel Xeon).", "r²SCAN+rVV10 single point of a slab in our DFT code, 5 runs (35 to 83 atoms): 19 to 144 s each on 16 vCPUs (AMD EPYC, Intel Xeon)."]}